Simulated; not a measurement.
{"formula": "NiTa2O6", "space_group": "P321", "property": "electric field gradients and quadrupole couplings", "method": {"name": "r²SCAN+U (U = 2.4 eV on Ni)", "program": "our DFT code", "known_error": "In our tests on 74 crystals, none a known magnet or with a U, 83 quadrupole couplings lay typically 10% from the measured ones, but small ones can be far off, and in four salts with nearly degenerate d orbitals Fe's Mössbauer splittings were mostly 1.6 to 3 times too large."}, "notes": ["The gradients are for atoms at rest. Vzz is the tensor's principal value of largest size. A coupling is the size of eQVzz/h, for the isotope's tabulated quadrupole moment Q (Stone, IAEA, INDC(NDS)-0833, 2021). A site's number counts its element's sites in the structure's order.", "Spin–orbit coupling is left out, which can move the gradients at and beside Ta. In our tests it moved some heavy elements' by next to nothing, and Bi's in Bi₂Se₃ by over half.", "The gradients are those of the magnetic state, whose order, uneven filling of the orbitals or slight distortion can give a site a gradient or an asymmetry that the structure's symmetry forbids. Where it makes a site's atoms differ, the largest is given. An NQR line leaves out the hyperfine field of that order, which would split it.", "The remaining notes are on the crystal's structure and ground state.", "In our tests on oxides of divalent Mn or Ni, the gap in r²SCAN with a U was mostly too narrow, by up to 1.8 eV.", "With spin–orbit coupling a gap in r²SCAN+U is usually too narrow, so it needn't be nearer the real one than the gap without.", "r²SCAN+U can choose the wrong magnetic order, or give one to a crystal that really has none."], "caution": "Some of these results are doubtful; see the notes after them.", "values": {"sites": {"Ni1": {"Vzz_1e21_V_per_m2": -0.173, "asymmetry": 0.0, "isotope": "61Ni", "quadrupole_coupling_size_MHz": 0.678, "highest_NQR_line_MHz": 0.339}, "Ni2": {"Vzz_1e21_V_per_m2": -0.43, "asymmetry": 0.0, "isotope": "61Ni", "quadrupole_coupling_size_MHz": 1.7, "highest_NQR_line_MHz": 0.85}, "Ta1": {"Vzz_1e21_V_per_m2": -10.8, "asymmetry": 0.57, "isotope": "181Ta", "quadrupole_coupling_size_MHz": 831, "highest_NQR_line_MHz": 172}, "Ta2": {"Vzz_1e21_V_per_m2": 16.4, "asymmetry": 0.83, "isotope": "181Ta", "quadrupole_coupling_size_MHz": 1259, "highest_NQR_line_MHz": 250}, "O1": {"Vzz_1e21_V_per_m2": -3.78, "asymmetry": 0.17, "Vzz_axis": "at 84° to its shortest bond (to Ta)", "isotope": "17O", "quadrupole_coupling_size_MHz": 2.34, "highest_NQR_line_MHz": 0.699}, "O2": {"Vzz_1e21_V_per_m2": -3.38, "asymmetry": 0.36, "isotope": "17O", "quadrupole_coupling_size_MHz": 2.09, "highest_NQR_line_MHz": 0.613}, "O3": {"Vzz_1e21_V_per_m2": -4.06, "asymmetry": 0.94, "Vzz_axis": "at 82° to its shortest bond (to Ta)", "isotope": "17O", "quadrupole_coupling_size_MHz": 2.52, "highest_NQR_line_MHz": 0.672}}}, "structure": {"cell": {"a": 8.646, "c": 4.571}, "sites": [["Ni", "1a", 0, 0, 0], ["Ni", "2d", "1/3", "2/3", 0.4952], ["Ta", "3e", 0.6376, 0, 0], ["Ta", "3f", 0.3034, 0, 0.5], ["O", "6g", 0.1021, 0.5427, 0.7385], ["O", "6g", 0.1103, 0.8796, 0.7643], ["O", "6g", 0.2118, 0.7793, 0.2572]], "relaxed_in": "r²SCAN+U (U = 2.4 eV on Ni)", "starting_structure": "a calculated one from the Alexandria database"}, "ground_state": {"method": "r²SCAN+U", "program": "our DFT code", "energy_above_hull_meV_per_atom": 0, "magnetic_order": "ferrimagnetic", "kind_of_order_is_decided_in_this_method": false}, "notes_on_the_results": {"notes": ["By Löwdin's projections, O1's p orbital along the axis of Vzz holds 1.71 electrons, and the two across it 1.65 each on average; O2's p orbital along the axis of Vzz holds 1.71 electrons, and the two across it 1.65 each on average; O3's p orbital along the axis of Vzz holds 1.73 electrons, and the two across it 1.65 each on average. These counts move charge from anions to cations, so they compare only between sites with like neighbours, and to about 0.03 electron. In our tests an imbalance of under 0.2 electron followed the gradient poorly.", "The gradient at Ni1 and Ni2 is less sure than the known error says. In our repeats of gradients over 0.3 × 10²¹ V/m² that passed our other checks, our DFT code's and VASP's sizes differed by over a quarter at 17 of 48 sites of Ni and 12 of 44 of Ir, against 4% of all others.", "Where the asymmetry is near 1, Vzz's sign and axis say little.", "The remaining notes are on the crystal's structure and ground state.", "The magnetic order is undecided, since the lowest states are too close to rank with confidence.", "The gap depends on the order: in r²SCAN+U and on the same k-points, another state, with opposed spins and no net moment, has a gap that is 0.12 eV wider."]}, "run_times": {"this_property": ["Our DFT code, r²SCAN+U single point with electric field gradients (27 atoms, 200 k-points, spin-polarised): 55 s on 16 vCPUs (AMD EPYC).", "Our DFT code, r²SCAN+U single point (27 atoms, 200 k-points, spin-polarised): 70 s on 16 vCPUs (AMD EPYC).", "Together these used 33 vCPU-minutes."]}}